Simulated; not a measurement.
{"formula": "BaSe", "space_group": "Fm-3m", "property": "the optical frequencies, with the atoms that move in each", "method": {"name": "lattice dynamics at Γ, starting from the crystal as relaxed in BLYP", "program": "our DFT code", "run_in": "BLYP", "as_run": ["Our DFT code calculated the vibrations at Γ by perturbation theory in BLYP, for the relaxed crystal."], "in_general": "The harmonic frequencies at the zone centre of the primitive cell are calculated in the ground state's own method and magnetic order, for a metal or an insulator. They leave out the longitudinal shift, anharmonicity and the rest of the zone, so they can't show that a crystal is stable. Against 15 or more crystals' measurements, r²SCAN's and HSE06's highest frequency was typically 2 or 3% off, more if soft. Our DFT code gives the force constants, or VASP the forces on displaced atoms, from which our own scripts take them. The scripts impose the crystal's symmetry and the acoustic sum rule, and find the modes."}, "notes": ["Our DFT code calculated the vibrations at Γ by perturbation theory in BLYP, for the relaxed crystal."], "structure": {"cell": {"a": 6.775}, "sites": [["Ba", "4a", 0, 0, 0], ["Se", "4b", 0.5, 0.5, 0.5]], "relaxed_in": "BLYP", "starting_structure": "a measured one from the Crystallography Open Database"}, "values": {"lowest_optical_vibration_at_Γ_in_cm⁻¹": 92, "highest_vibration_at_Γ_without_the_longitudinal_shift_in_cm⁻¹": 92}, "notes_on_the_results": {"notes": ["Optical vibrations at Γ in cm⁻¹: 92 (×3). Its kinetic energy is 63% Se and 37% Ba. In a polar crystal these are the transverse frequencies.", "Each element's frequency in cm⁻¹, if one of its atoms moved in every primitive cell, all in step, with the other atoms held, as a root mean square over sites and directions: Ba 56 and Se 73. The root mean square of all the frequencies at Γ, with the three acoustic ones as zero, is 65 cm⁻¹."]}, "run_times": {"this_calculation": ["Our DFT code, BLYP DFPT Γ-point phonons with their ground state (2 atoms, 6×6×6 k-mesh): 3 s on 4 vCPUs (Intel Xeon)."]}}